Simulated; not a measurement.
{"film": "amorphous ZnSnO₃", "guest": "Os", "method": "Plane-wave PAW r²SCAN, at Γ and 330 eV, with one added atom in a few amorphous cells. The cells were quenched by a learned potential, or built by bond switching with an assumed chemistry and annealed by one, and then relaxed by DFT.", "no_result": "At every charge that was tried, r²SCAN left an electron, a hole or a spin away from the guest in most of the cells. Its gap is too narrow, so that needn't be so in the real film.", "run_times": ["a relaxation of the film alone, in r²SCAN at the searches' cutoff, in the DFT code, 2 runs (105 atoms): 19 to 21 s each on 4 vCPUs (AMD EPYC).", "the guest's starting places, by geometry alone, 2 runs: 6 to 11 s each on 4 vCPUs (AMD EPYC 9755).", "relaxations with a learned potential, and not DFT, 24 runs (106 atoms): 4 to 16 s each on one shared H100.", "relaxations at each charge, in r²SCAN at the searches' cutoff, in the DFT code, 2 runs (106 atoms): 120 to 174 s each on one H100.", "the free atom in r²SCAN, in the DFT code (1 atoms): 30 s on 8 vCPUs (AMD EPYC).", "the free atom in r²SCAN+rVV10, in the DFT code (1 atoms): 38 s on 8 vCPUs (AMD EPYC).", "the free atom in PBEsol, in the DFT code (1 atoms): 22 s on 8 vCPUs (AMD EPYC).", "the free atom in HSE06, in the DFT code (1 atoms): 49 s on 8 vCPUs (AMD EPYC).", "the free atom in DD-PBE0, in the DFT code (1 atoms): 73 s on 8 vCPUs (AMD EPYC 9755).", "the guest's own crystal, relaxed in r²SCAN, in the DFT code (2 atoms): 19 s on 8 vCPUs (AMD EPYC).", "the guest's own crystal, relaxed in r²SCAN+rVV10, in the DFT code (2 atoms): 22 s on 8 vCPUs (AMD EPYC).", "the guest's own crystal, relaxed in PBEsol, in the DFT code (2 atoms): 13 s on 8 vCPUs (AMD EPYC)."]}